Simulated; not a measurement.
{"formula": "Sr2NiUO6", "space_group": "P2_1/c", "property": "effective masses", "method": {"name": "r²SCAN+U without spin–orbit coupling or phonons, as the bare bands' conductivity masses, averaged over each edge's carriers at 300 K", "program": "The DFT code and BoltzTraP2 26.3.1", "known_error": "We have no test on magnets or on bands as narrow as its electrons', whose masses depend strongly on the functional and the U, and whose real carriers often hop as small polarons."}, "notes": ["A carrier's mass is the harmonic mean over directions.", "The distance to the next band is the least at one k-point, among the states within 0.1 eV of the edge.", "The moments are held in their order, which a real crystal may have lost at 300 K. Another order, even of nearly the same energy, can halve or double a heavy mass.", "Values are capped at 50 mₑ. A heavier mass is only rough, and the interpolation's noise can make it far too light.", "These masses can depend strongly on the U, and with the same U two codes differed by a quarter in one of our tests. Real carriers in such a crystal may hop as small polarons, which are left out.", "In reality an actinide's 5f bands are much changed by spin–orbit coupling and by correlation, which are left out, so the figures for any edge that is made of them are only a rough guide.", "Coordinates of k are in the reciprocal axes of the conventional cell.", "The remaining notes are on the crystal's structure and ground state.", "In our tests on oxides of divalent Mn or Ni, the gap in r²SCAN with a U was mostly too narrow, by up to 1.8 eV.", "With spin–orbit coupling a gap in r²SCAN+U is usually too narrow, so it needn't be nearer the real one than the gap without.", "r²SCAN+U can choose the wrong magnetic order, or give one to a crystal that really has none."], "structure": {"cell": {"a": 5.776, "b": 5.791, "c": 9.968, "beta": 125.13}, "sites": [["Sr", "4e", 0.2412, 0.0319, 0.7482], ["Ni", "2a", 0, 0, 0], ["U", "2d", 0.5, 0, 0.5], ["O", "4e", 0.1795, 0.2144, 0.4638], ["O", "4e", 0.2472, 0.7165, 0.4616], ["O", "4e", 0.322, 0.0157, 0.2504]], "relaxed_in": "r²SCAN+U (U = 2.4 eV on Ni and 1 eV on uranium)", "starting_structure": "a calculated one from the Materials Project"}, "values": {"electron_mass_mₑ": "over 50", "electron_masses_by_direction_mₑ": {"at 10° from a": "over 50", "along b": "over 50", "at 10° from the normal to the ab plane": "over 50"}, "electron_density_of_states_mass_mₑ": 40, "effective_density_of_conduction_states_at_300_K_per_cm3": 6.3e+21, "conduction_bottom_at": "zone-boundary point k = (0.5, 0, 0)", "distance_to_the_next_conduction_band_of_its_spin_eV": 0.04, "hole_mass_mₑ": 1.6, "hole_masses_by_direction_mₑ": {"along b": 1.0, "along a": 1.6, "normal to the ab plane": 3.9}, "hole_density_of_states_mass_mₑ": 2.3, "effective_density_of_valence_states_at_300_K_per_cm3": 9e+19, "valence_top_at": "zone-boundary point k = (0, 0.5, 0.5)", "distance_to_the_next_valence_band_of_its_spin_eV": 0.06}, "ground_state": {"method": "r²SCAN+U", "program": "dft", "energy_above_hull_meV_per_atom": 23, "magnetic_order": "antiferromagnetic"}, "notes_on_the_results": {"notes": ["Electrons, whose edge lies at the zone-boundary point k = (0.5, 0, 0): 840 mₑ at 10° from a, 2200 along b and 2400 at 10° from the normal to the ab plane, with a harmonic mean of 1500. Their density-of-states mass, with all bands and valleys, is 39.6 mₑ. At the edge's own wavevector, the next band of its spin lies 0.05 eV higher. Among the states within 0.1 eV of the edge, that vertical distance falls to about 0.04 eV."]}, "run_times": {"this_property": ["r²SCAN+U single point with band energies, 5 runs (20 atoms, 150 k-points, spin-polarised): from 75 s (bands at 101 k-points) to 2.1 min (bands at 320 k-points) on 16 vCPUs (AMD EPYC), summing to 8.8 min.", "BoltzTraP2, band interpolation and Boltzmann transport (20 atoms, 8 bands, 632 irreducible k-points): 8 s on 4 vCPUs (Intel Xeon).", "Together these used 2.4 vCPU-hours."]}}